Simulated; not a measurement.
{"formula": "Ba8As5Br", "space_group": "I-4", "property": "refractive index and optical absorption", "method": {"name": "r²SCAN+rVV10 by independent particles, moved to HSE06's gap, without excitons, local fields, phonons or spin–orbit coupling", "program": "dft", "known_error": "In our tests on 54 crystals with direct gaps over 1.2 eV, it missed the refractive index measured below the gap by 3% on average, while Abbe numbers were about a quarter too high, and absorption near the edge was often only half the measured."}, "notes": ["The onsets share the error of HSE06's gap. In our tests on 150 semiconductors to which it gave 1 to 4 eV, HSE06 missed the measured gap by 0.3 eV on average, and was up to about 1 eV too narrow in ionic ones.", "The remaining notes are on the crystal's structure and ground state.", "The gap in r²SCAN+rVV10 is typically 20 to 30% too narrow, by our tests."], "caution": "Some of these results are doubtful; see the notes after them.", "values": {"refractive_index_at_long_wavelengths": 2.84, "electronic_permittivity": 8.04, "refractive_index_at_589_nm": 3.71, "birefringence_at_long_wavelengths": 0.076, "birefringence_at_589_nm": 0.008, "abbe_number": null, "onset_of_direct_absorption_at_1_per_μm_eV": 1.71, "onset_above_band_gap_eV": 0.04, "onset_of_direct_absorption_at_10_per_μm_eV": 2.2, "direct_absorption_at_589_nm_per_μm": 6.3, "efficiency_of_an_ideal_solar_cell_0.5_μm_thick_by_direct_absorption_percent": 27.9}, "structure": {"cell": {"a": 9.96, "c": 9.918}, "sites": [["Ba", "8g", 0.0679, 0.3122, 0.9346], ["Ba", "8g", 0.0768, 0.1695, 0.3076], ["As", "2a", 0, 0, 0], ["As", "8g", 0.1305, 0.2461, 0.6229], ["Br", "2c", 0, 0.5, 0.25]], "relaxed_in": "r²SCAN+rVV10", "starting_structure": "a calculated one, made by putting other elements into a structure from the Materials Project or the Crystallography Open Database and relaxing it with the learned potential PET-OMat"}, "ground_state": {"method": "r²SCAN+rVV10", "program": "dft", "energy_above_hull_meV_per_atom": 0, "magnetic_order": "none"}, "notes_on_the_results": {"notes": ["Every transition is moved up by 0.32 eV, which makes the least direct gap 1.66 eV, as in HSE06. That is also its band gap.", "The transition across r²SCAN+rVV10's least direct gap, at Γ, is allowed: its Kane energy 2|p|²/m is 1.33 eV, as a mean over polarisations (0.00 across c and 4.0 along c). Another strong transition lies only 0.11 eV higher, and isn't counted.", "Some polarisation reaches 1 per μm at 1.66 eV, and at 1.78 eV all of them do, a spread of 0.12 eV. By axis, it is first reached at 1.78 eV across c and 1.66 eV along c.", "Up to 9 eV, the mean ε₂, smoothed by 0.1 eV, has peaks of 11 at 2.5 eV, 10 at 4.7 eV and 2.9 at 8.0 eV.", "Light of 589 nm lies above the direct gap, so the index there is the real part of a complex one, which we haven't tested and which can change fast with the wavelength. The mean index doesn't rise from 656 nm to 486, where it is 3.49 and 3.35, so it has no Abbe number.", "Sunlight (AM1.5G) offers 23.7 mA/cm² above the band gap of 1.66 eV, of which a film 500 nm thick on a mirror, with no reflection at its front, absorbs 22.2. With only the radiative loss of a perfect absorber with that gap, a film's efficiency would be 27.9%.", "Spin–orbit coupling, which is left out, narrows the band gap by 0.07 eV, and may move the onsets by as much."]}, "run_times": {"this_property": ["HSE06 single point (14 atoms, 32 k-points): 24 s on 16 vCPUs (AMD EPYC).", "r²SCAN+rVV10 single point with independent-particle optics (14 atoms, 32 k-points, 205 bands, k·p interpolation between the k-points): 89 s on 4 vCPUs (AMD EPYC).", "r²SCAN+rVV10 single point with independent-particle optics (14 atoms, 32 k-points, 1 k-point for the optics, 64 empty bands): 51 s on 4 vCPUs (AMD EPYC).", "Together these used 16 vCPU-minutes."]}}